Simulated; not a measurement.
{"formula": "CdTe", "space_group": "F-43m", "property": "the optical frequencies, with the atoms that move in each", "method": {"name": "lattice dynamics at Γ, starting from the crystal as relaxed in r²SCANh", "program": "our DFT code", "run_in": "r²SCANh", "as_run": ["Our DFT code calculated the vibrations at Γ by perturbation theory in r²SCANh, for the relaxed crystal."], "in_general": "The harmonic frequencies at the zone centre of the primitive cell are calculated in the ground state's own method and magnetic order, for a metal or an insulator. They leave out the longitudinal shift, anharmonicity and the rest of the zone, so they can't show that a crystal is stable. Against 15 or more crystals' measurements, r²SCAN's and HSE06's highest frequency was typically 2 or 3% off, more if soft. Our DFT code gives the force constants, or VASP the forces on displaced atoms, from which our own scripts take them. The scripts impose the crystal's symmetry and the acoustic sum rule, and find the modes."}, "notes": ["Our DFT code calculated the vibrations at Γ by perturbation theory in r²SCANh, for the relaxed crystal."], "structure": {"cell": {"a": 6.554}, "sites": [["Cd", "4a", 0, 0, 0], ["Te", "4c", 0.25, 0.25, 0.25]], "relaxed_in": "r²SCANh", "starting_structure": "a measured one from the Crystallography Open Database"}, "values": {"lowest_optical_vibration_at_Γ_in_cm⁻¹": 137, "highest_vibration_at_Γ_without_the_longitudinal_shift_in_cm⁻¹": 137}, "notes_on_the_results": {"notes": ["Optical vibrations at Γ in cm⁻¹: 137 (×3). Its kinetic energy is 53% Cd and 47% Te. In a polar crystal these are the transverse frequencies.", "Each element's frequency in cm⁻¹, if one of its atoms moved in every primitive cell, all in step, with the other atoms held, as a root mean square over sites and directions: Cd 100 and Te 93. The root mean square of all the frequencies at Γ, with the three acoustic ones as zero, is 97 cm⁻¹."]}, "run_times": {"this_calculation": ["Our DFT code, r²SCANh DFPT Γ-point phonons with their ground state (2 atoms, 7×7×7 k-mesh): 90 s on 16 vCPUs (Intel Xeon)."]}}